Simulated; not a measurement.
{"formula": "BaBiO3", "space_group": "Imma", "property": "Bader charges", "method": {"name": "r²SCAN, with Bader's analysis of the density", "program": "our DFT code", "known_error": "In our tests on over 100 crystals, our DFT code's and VASP's mean charges of an element differed by 0.01 e in the median, and by about 0.3 e at most, in perchlorates, where our DFT code's match a calculation with all the electrons."}, "notes": ["A Bader charge is not an oxidation state: in a salt it's usually smaller, and in an alloy it also counts how the atoms share the space.", "Our own script averages the atoms' charges, and gives any maximum of the density on a bond between two like atoms of a non-metal or metalloid to those atoms.", "Electrons between the atoms, as in an electride, count as an atom's unless the density has a maximum there.", "The values leave out spin–orbit coupling."], "caution": "The crystal's structure or ground state is in some doubt; see the notes after the results.", "values": {"mean_charges_e": {"Ba": 1.6, "Bi": 2.21, "O": -1.27}, "mean_basin_volumes_Å3": {"Ba": 24.0, "Bi": 14.5, "O": 14.8}}, "structure": {"cell": {"a": 6.153, "b": 8.701, "c": 6.191}, "sites": [["Ba", "4e", 0, 0.25, 0.4948], ["Bi", "4a", 0, 0, 0], ["O", "4e", 0, 0.25, 0.9322], ["O", "8g", 0.25, 0.0359, 0.25]], "relaxed_in": "r²SCAN", "starting_structure": "a calculated one from the Open Quantum Materials Database"}, "ground_state": {"method": "r²SCAN", "program": "our DFT code", "energy_above_hull_meV_per_atom": 13, "magnetic_order": "none"}, "notes_on_the_results": {"notes": ["The remaining notes are on the crystal's structure and ground state.", "The crystal's relaxation began in space group Pnma with 20 atoms in the primitive cell, and ended within 0.03 Å of the higher symmetry of space group Imma.", "The crystal lies 13 meV per atom above another structure of this formula, a measured one (COD 2100570) in space group C2/m.", "By the formula's charges, its Bi has a partly filled s shell, so in the real crystal those ions may split into two valences and open a gap. In our tests BaBiO₃, SrBiO₃ and BiO₂ were metals with one Bi site, but had gaps in lower forms with two."]}, "run_times": {"this_property": ["Our DFT code, r²SCAN single point with Bader charges (10 atoms, 8×8×8 k-mesh): 22 s on 4 vCPUs (AMD EPYC)."]}}